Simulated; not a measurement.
{"formula": "Mg2HfPd2", "space_group": "Cmmm", "property": "electric field gradients and quadrupole couplings", "method": {"name": "r²SCAN", "program": "our DFT code", "known_error": "In our tests on 74 crystals, 83 quadrupole couplings of various elements lay typically 10% from the measured ones, and within 25% four times in five, though small ones can be far off."}, "notes": ["The gradients are for atoms at rest. Vzz is the tensor's principal value of largest size. A coupling is the size of eQVzz/h, for the isotope's tabulated quadrupole moment Q (Stone, IAEA, INDC(NDS)-0833, 2021).", "Spin–orbit coupling is left out, which can move the gradients at and beside Hf. In our tests it moved some heavy elements' by next to nothing, and Bi's in Bi₂Se₃ by over half.", "The gradient at Pd is what is left of large parts that cancel. In our repeats of gradients over 0.3 × 10²¹ V/m² that passed our other checks, our DFT code's and VASP's sizes differed by over a quarter at 3 of 36 sites of Pd and 12 of 55 of Pt."], "caution": "Some of these results are doubtful; see the notes after them.", "structure": {"cell": {"a": 3.249, "b": 18.585, "c": 3.242}, "sites": [["Mg", "4i", 0, 0.1746, 0], ["Hf", "2a", 0, 0, 0], ["Pd", "4j", 0, 0.4148, 0.5]], "relaxed_in": "r²SCAN", "starting_structure": "a calculated one from the Alexandria database"}, "values": {"sites": {"Mg": {"Vzz_1e21_V_per_m2": -0.34, "asymmetry": 0.91, "Vzz_axis": "along a", "isotope": "25Mg", "quadrupole_coupling_size_MHz": 1.62, "highest_NQR_line_MHz": 0.435}, "Hf": {"Vzz_1e21_V_per_m2": 4.84, "asymmetry": 0.25, "isotope": "177Hf", "quadrupole_coupling_size_MHz": 394, "highest_NQR_line_MHz": 83.9}, "Pd": {"Vzz_1e21_V_per_m2": -2.39, "asymmetry": 0.7, "isotope": "105Pd", "quadrupole_coupling_size_MHz": 38.1, "highest_NQR_line_MHz": 10.6}}}, "ground_state": {"method": "r²SCAN", "program": "our DFT code", "energy_above_hull_meV_per_atom": 90, "magnetic_order": "none"}, "notes_on_the_results": {"notes": ["At Hf and Pd, a coarser mesh of k-points may change the gradient by up to a quarter, or by 0.04 × 10²¹ V/m² where it is small.", "Where the asymmetry is near 1, Vzz's sign and axis say little."]}, "run_times": {"this_property": ["Our DFT code, r²SCAN single point with electric field gradients (5 atoms, 3,888 k-points): 11 s on 16 vCPUs (AMD EPYC).", "Our DFT code, r²SCAN single point with electric field gradients (5 atoms, 1,920 k-points): 37 s on 4 vCPUs (Intel Xeon).", "Together these used 5.4 vCPU-minutes."]}}